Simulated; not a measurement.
{"material": "amorphous Hf₀.₅In₀.₅O₁.₅N₀.₁₇ on GaN", "family": "amorphous insulators on GaN and silicon carbide", "design": {"channel": "GaN", "host": "Hf", "guest": "In", "share": 0.5, "nitrogen": 0.1}, "what": "one cell of amorphous Hf₀.₅In₀.₅O₁.₅N₀.₁₇", "formula": "Hf21In21N7O63", "method": "Quenched from the melt with the learned potential PET-MAD, which also gave the vibrations, and relaxed with its cell in r²SCAN (our DFT code). The gap with vibrations is from one snapshot, so its difference from the gap at rest is noisy. A gap is at Γ. It passes over one filled level for every 20 anions, and up to as many empty ones that are spread over fewer than ten atoms. The optical permittivity is from r²SCAN in VASP.", "check_against_measurements": {"summary": "Barriers for holes were compared with 18 photoemission values from three groups, mostly of simple oxides on GaN. A change of insulator within one group's values was 0.63 eV off, against 1.03 eV for predicting no change, but among the metal oxides alone it was hardly better than predicting no change. Barriers for electrons failed the same check (1.6 eV off, no better than no change), and oxynitrides, the interface's own dipole and the other properties are unchecked.", "properties": {"barrier for holes": {"bar": "missed, with an error in a change of 0.63 eV, where 0.5 was allowed and predicting no change gives 1.03", "least_change_taken_as_resolved": "0.65 eV"}}, "failed": {"barrier for electrons": "an error in a change of 1.63 eV, against a bar of 0.50 and 1.60 for predicting no change"}}, "known_limit": "Against 12 measured cases on GaN and SiC, ten of this method's conduction edges were within about 0.8 eV, as often high as low. MgO's was about 3 eV too low, and that of an oxide of Al and Ti 1.5 eV too high. So a change in the barrier for electrons between insulators was no better than predicting none.", "caveats": ["By our own rule, a cell is partly crystallised if its cations' strongest Bragg peak is over half a perfect crystal's. Glassy ones have 0.15 to 0.4 of it, and some lie between.", "The hybrid's gaps of these glasses can miss those of real films by about 2 eV either way. Silica's is 9.9 eV against a measured 8.9 (Afanas'ev and Stesmans, 2000), and MgO's barriers on GaN are 2.3 eV for holes and 0.1 for electrons, against a measured 1.2 and 2.8 (Supardan and colleagues, 2019)."], "quench_ps": 13.8, "partly_crystallised": false, "density_g_cm3": 7.685, "optical_permittivity_zz": 4.328, "gap_ev": {"r2scan": 2.394, "hse06": 3.269, "dielectric_dependent_pbe0": 3.84, "dielectric_dependent_pbe0_with_vibrations": 3.856}, "cations": {"Hf": {"anions_around": 6.0, "median_bond_angstrom": 2.093}, "In": {"anions_around": 5.095, "median_bond_angstrom": 2.16}}, "largest_force_left_ev_angstrom": 0.053, "structure_from_learned_potential": {"lattice_angstrom": [[11.611, 0.0, 0.0], [0.0, 11.611, 0.0], [0.0, 0.0, 11.611]], "sites_fractional": [["O", 0.4495, 0.4807, 0.5049], ["O", 0.2936, 0.9012, 0.0616], ["O", 0.8197, 0.2823, 0.2031], ["Hf", 0.1512, 0.4389, 0.6697], ["O", 0.5411, 0.5575, 0.0471], ["In", 0.8228, 0.8962, 0.3876], ["In", 0.7722, 0.9205, 0.1135], ["O", 0.7766, 0.0804, 0.4346], ["In", 0.4291, 0.5579, 0.8345], ["O", 0.0782, 0.9667, 0.0402], ["O", 0.2652, 0.7932, 0.5231], ["O", 0.2394, 0.3005, 0.5803], ["N", 0.5966, 0.1394, 0.8509], ["O", 0.0413, 0.17, 0.6455], ["O", 0.9895, 0.7949, 0.3461], ["In", 0.6602, 0.2852, 0.7616], ["Hf", 0.6661, 0.4639, 0.9605], ["In", 0.8946, 0.6476, 0.3037], ["O", 0.514, 0.4797, 0.2621], ["In", 0.1615, 0.2148, 0.44], ["O", 0.7657, 0.6105, 0.9616], ["Hf", 0.8916, 0.4358, 0.5505], ["Hf", 0.2306, 0.059, 0.018], ["Hf", 0.4072, 0.5775, 0.1558], ["O", 0.959, 0.4329, 0.709], ["O", 0.132, 0.8248, 0.8173], ["O", 0.6398, 0.7994, 0.0316], ["O", 0.5476, 0.4184, 0.8411], ["Hf", 0.2525, 0.7819, 0.9384], ["O", 0.1562, 0.9125, 0.2844], ["N", 0.3724, 0.1601, 0.692], ["O", 0.6713, 0.3701, 0.3836], ["Hf", 0.1185, 0.5059, 0.3833], ["O", 0.8317, 0.2795, 0.5244], ["N", 0.9966, 0.4536, 0.9753], ["O", 0.7851, 0.3767, 0.8567], ["In", 0.9624, 0.3042, 0.8614], ["O", 0.4614, 0.7376, 0.2012], ["Hf", 0.5579, 0.1505, 0.0287], ["N", 0.5878, 0.6624, 0.7859], ["O", 0.0576, 0.7806, 0.5799], ["Hf", 0.1232, 0.8896, 0.4509], ["O", 0.8462, 0.8971, 0.9349], ["O", 0.5055, 0.1508, 0.4675], ["O", 0.3106, 0.175, 0.3256], ["In", 0.4743, 0.8654, 0.069], ["Hf", 0.9017, 0.1113, 0.575], ["Hf", 0.1945, 0.1744, 0.7169], ["Hf", 0.1808, 0.7159, 0.6745], ["N", 0.0195, 0.5267, 0.2309], ["O", 0.6633, 0.9037, 0.7983], ["O", 0.7286, 0.5178, 0.5479], ["In", 0.8816, 0.1452, 0.287], ["O", 0.1938, 0.2009, 0.1018], ["Hf", 0.6308, 0.3442, 0.2127], ["In", 0.3801, 0.0354, 0.5373], ["O", 0.1784, 0.3556, 0.3202], ["O", 0.3292, 0.7142, 0.771], ["O", 0.9034, 0.9825, 0.7251], ["O", 0.8823, 0.7536, 0.1448], ["O", 0.7055, 0.0589, 0.0229], ["O", 0.2009, 0.0402, 0.5211], ["O", 0.9139, 0.137, 0.8925], ["O", 0.5924, 0.3111, 0.6033], ["In", 0.4922, 0.8034, 0.7451], ["Hf", 0.6663, 0.2184, 0.4698], ["O", 0.6336, 0.3053, 0.0401], ["O", 0.7614, 0.1426, 0.6852], ["O", 0.1296, 0.7294, 0.0608], ["O", 0.1787, 0.0641, 0.8529], ["O", 0.9112, 0.9848, 0.2168], ["In", 0.6979, 0.6643, 0.6389], ["O", 0.523, 0.6895, 0.4636], ["Hf", 0.7598, 0.0456, 0.8421], ["O", 0.2811, 0.4559, 0.116], ["In", 0.1236, 0.5488, 0.0784], ["O", 0.7336, 0.4758, 0.1358], ["O", 0.3914, 0.1152, 0.9616], ["In", 0.5452, 0.823, 0.3486], ["O", 0.1133, 0.5855, 0.7671], ["O", 0.4322, 0.9557, 0.3776], ["O", 0.7585, 0.7989, 0.5335], ["In", 0.9065, 0.4193, 0.1337], ["In", 0.3488, 0.6349, 0.4672], ["O", 0.4597, 0.2552, 0.1707], ["N", 0.8473, 0.6965, 0.7536], ["Hf", 0.4692, 0.1088, 0.2979], ["O", 0.9999, 0.1602, 0.4125], ["In", 0.4155, 0.3386, 0.6224], ["O", 0.3234, 0.4581, 0.7275], ["O", 0.7154, 0.6135, 0.3182], ["O", 0.6315, 0.1812, 0.2871], ["O", 0.9535, 0.5636, 0.4507], ["O", 0.5036, 0.0234, 0.1465], ["Hf", 0.4536, 0.0564, 0.8034], ["Hf", 0.7355, 0.7653, 0.8793], ["In", 0.901, 0.827, 0.6389], ["Hf", 0.0401, 0.8534, 0.1738], ["O", 0.0605, 0.3927, 0.513], ["Hf", 0.5994, 0.5236, 0.4228], ["O", 0.4702, 0.9485, 0.6593], ["In", 0.0117, 0.9707, 0.8715], ["O", 0.2698, 0.5866, 0.3139], ["O", 0.1952, 0.5716, 0.5502], ["O", 0.4201, 0.8894, 0.89], ["In", 0.9372, 0.5686, 0.8421], ["Hf", 0.2875, 0.2992, 0.1966], ["O", 0.1414, 0.3128, 0.8001], ["N", 0.6969, 0.8537, 0.2662], ["In", 0.6925, 0.6661, 0.1456], ["O", 0.956, 0.9563, 0.5015], ["O", 0.3408, 0.6402, 0.9884]]}, "structure_after_r2scan": {"lattice_angstrom": [[11.485, -0.077, 0.254], [-0.077, 11.78, -0.059], [0.254, -0.059, 11.61]], "sites_fractional": [["O", 0.4554, 0.4823, 0.511], ["O", 0.2848, 0.9016, 0.0605], ["O", 0.8245, 0.2865, 0.2007], ["Hf", 0.1528, 0.4407, 0.6739], ["O", 0.5191, 0.5444, 0.028], ["In", 0.8197, 0.8958, 0.3874], ["In", 0.7651, 0.9304, 0.1142], ["O", 0.7758, 0.0818, 0.4333], ["In", 0.4297, 0.5559, 0.8441], ["O", 0.0687, 0.9675, 0.0414], ["O", 0.2684, 0.7905, 0.5196], ["O", 0.245, 0.302, 0.5848], ["N", 0.5942, 0.1369, 0.8497], ["O", 0.0461, 0.1753, 0.6316], ["O", 0.9857, 0.7982, 0.3489], ["In", 0.6619, 0.2832, 0.7609], ["Hf", 0.6638, 0.4641, 0.9596], ["In", 0.9077, 0.645, 0.3102], ["O", 0.5189, 0.4836, 0.2596], ["In", 0.1607, 0.2161, 0.4489], ["O", 0.7601, 0.6141, 0.9621], ["Hf", 0.8953, 0.4325, 0.5546], ["Hf", 0.2224, 0.057, 0.0209], ["Hf", 0.406, 0.5701, 0.1626], ["O", 0.9598, 0.4373, 0.7107], ["O", 0.1307, 0.8279, 0.8176], ["O", 0.6369, 0.7987, 0.0357], ["O", 0.5538, 0.4188, 0.8313], ["Hf", 0.2487, 0.7823, 0.9345], ["O", 0.1579, 0.9095, 0.282], ["N", 0.3713, 0.1607, 0.6968], ["O", 0.6683, 0.3707, 0.3798], ["Hf", 0.1248, 0.5017, 0.3821], ["O", 0.8318, 0.28, 0.5214], ["N", 0.9977, 0.4599, 0.9745], ["O", 0.7858, 0.3762, 0.8558], ["In", 0.9584, 0.3071, 0.87], ["O", 0.4519, 0.7352, 0.1959], ["Hf", 0.5555, 0.1515, 0.0282], ["N", 0.5838, 0.6666, 0.7872], ["O", 0.0582, 0.7843, 0.5815], ["Hf", 0.1271, 0.8905, 0.4502], ["O", 0.8425, 0.8982, 0.9375], ["O", 0.5036, 0.153, 0.4644], ["O", 0.3073, 0.1725, 0.3264], ["In", 0.4667, 0.8652, 0.0696], ["Hf", 0.9035, 0.1133, 0.5695], ["Hf", 0.1909, 0.175, 0.718], ["Hf", 0.1797, 0.7186, 0.6731], ["N", 0.0327, 0.527, 0.2291], ["O", 0.6687, 0.9034, 0.7936], ["O", 0.7305, 0.5148, 0.5478], ["In", 0.8845, 0.148, 0.281], ["O", 0.1853, 0.1955, 0.1085], ["Hf", 0.6324, 0.3436, 0.2099], ["In", 0.3816, 0.037, 0.5414], ["O", 0.1822, 0.3524, 0.3246], ["O", 0.3277, 0.7144, 0.7683], ["O", 0.9085, 0.9859, 0.7252], ["O", 0.8889, 0.7477, 0.1491], ["O", 0.7042, 0.0635, 0.0205], ["O", 0.2016, 0.0366, 0.5226], ["O", 0.9154, 0.1377, 0.8931], ["O", 0.5948, 0.3033, 0.6034], ["In", 0.4918, 0.8032, 0.7381], ["Hf", 0.6667, 0.2208, 0.4629], ["O", 0.6313, 0.3062, 0.0362], ["O", 0.7693, 0.1457, 0.6905], ["O", 0.1216, 0.7333, 0.0588], ["O", 0.1784, 0.0663, 0.8542], ["O", 0.9056, 0.984, 0.2185], ["In", 0.7046, 0.6583, 0.6434], ["O", 0.5255, 0.6882, 0.4537], ["Hf", 0.7611, 0.0469, 0.841], ["O", 0.2844, 0.4471, 0.1203], ["In", 0.1369, 0.5508, 0.066], ["O", 0.7306, 0.4771, 0.1313], ["O", 0.3877, 0.1128, 0.9675], ["In", 0.5346, 0.8216, 0.34], ["O", 0.1138, 0.5891, 0.7694], ["O", 0.4323, 0.9583, 0.3784], ["O", 0.7594, 0.7954, 0.5355], ["In", 0.9093, 0.429, 0.1371], ["In", 0.3535, 0.6304, 0.4718], ["O", 0.4604, 0.2529, 0.1725], ["N", 0.8489, 0.6978, 0.7552], ["Hf", 0.4676, 0.1092, 0.2977], ["O", 0.0016, 0.1602, 0.4048], ["In", 0.4198, 0.3417, 0.6296], ["O", 0.3229, 0.4591, 0.7353], ["O", 0.7275, 0.6116, 0.3176], ["O", 0.6344, 0.1809, 0.2804], ["O", 0.9597, 0.5584, 0.4536], ["O", 0.5015, 0.0218, 0.1457], ["Hf", 0.448, 0.0569, 0.806], ["Hf", 0.7288, 0.7686, 0.8789], ["In", 0.898, 0.832, 0.6399], ["Hf", 0.0395, 0.8524, 0.1733], ["O", 0.0653, 0.3907, 0.5157], ["Hf", 0.6067, 0.5258, 0.4221], ["O", 0.4667, 0.9495, 0.661], ["In", 0.0103, 0.9691, 0.8723], ["O", 0.278, 0.5824, 0.3172], ["O", 0.1965, 0.5707, 0.5535], ["O", 0.4192, 0.8852, 0.8903], ["In", 0.9358, 0.5723, 0.8448], ["Hf", 0.2854, 0.2924, 0.1964], ["O", 0.1357, 0.3118, 0.8006], ["N", 0.6966, 0.8492, 0.2643], ["In", 0.7137, 0.6761, 0.1489], ["O", 0.9557, 0.9581, 0.5001], ["O", 0.3138, 0.6308, 0.9876]]}, "run_times": ["r²SCAN and HSE06 on the channel's crystal in our DFT code (4 atoms): 11 s on 16 vCPUs (Intel Xeon).", "melt, quench and vibrations of the glass with PET-MAD, 6 runs (112 atoms): 1,562 to 2,369 s each on 4 vCPUs (AMD EPYC, Intel Xeon).", "r²SCAN relaxation of the glass in our DFT code, 6 runs (112 atoms): 341 to 787 s each on 16 vCPUs (Intel Xeon).", "levels of the glass in our DFT code, once with HSE06 and twice with dielectric-dependent PBE0, 6 runs (112 atoms): 690 to 1,390 s each on 16 vCPUs (Intel Xeon).", "melt and quench of the insulator on the channel with PET-MAD, 10 runs (294 atoms): 1,203 to 3,436 s each on 16 vCPUs (AMD EPYC).", "r²SCAN relaxation of the stack in our DFT code, 10 runs (384 atoms): 500 to 1,212 s each on 16 vCPUs (Intel Xeon)."]}